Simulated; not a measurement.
{"formula": "CaLa2Rh4As3", "space_group": "P-4m2", "property": "relaxed structure and formation energy", "method": {"name": "r²SCAN", "program": "dft", "known_error": "On compounds other than oxides and halides in our tests, it missed measured formation enthalpies by 0.06 eV per atom and volumes by 1.6% on average. Its competing phases and elements may have used any of our builds. Put on one zero, their energies agreed within 0.13 meV per atom in nine of ten, but about one magnetic run in fifty ended in another state."}, "notes": ["A learned potential took the relaxation's first steps, and DFT finished it. No distortion of lower symmetry was looked for, except any that an order of spins or orbitals brings, so the crystal may be unstable against one.", "The hull is built from a list of measured and predicted phases of these elements, in the same method. Most of those were relaxed by a learned potential and then loosely by DFT, which in a few left the potential's cell as it was.", "In our tests the cohesive energies of 22 transition metals missed by 0.4 eV per atom on average, and a compound carries its elements' errors in proportion.", "The states at the Fermi level are averaged over about 0.1 eV.", "A label such as Rh1 counts that element's sites, in the structure's order.", "Our list of phases has no other structure of this formula, so none was compared."], "structure": {"cell": {"a": 4.119, "c": 11.555}, "sites": [["Ca", "1a", 0, 0, 0], ["La", "2g", 0, 0.5, 0.2643], ["Rh", "1c", 0.5, 0.5, 0.5], ["Rh", "1d", 0, 0, 0.5], ["Rh", "2g", 0, 0.5, 0.8297], ["As", "1b", 0.5, 0.5, 0], ["As", "2g", 0, 0.5, 0.6221]], "relaxed_in": "r²SCAN", "before_relaxation": {"source": "a calculated one from the Alexandria database", "space_group": "P-4m2", "cell": {"a": 4.139, "c": 11.635}, "sites": [["Ca", "1a", 0, 0, 0], ["La", "2g", 0, 0.5, 0.2655], ["Rh", "1c", 0.5, 0.5, 0.5], ["Rh", "1d", 0, 0, 0.5], ["Rh", "2g", 0, 0.5, 0.831], ["As", "1b", 0.5, 0.5, 0], ["As", "2g", 0, 0.5, 0.623]]}}, "values": {"formation_energy_eV_per_atom": -1.02, "energy_above_hull_meV_per_atom": 71, "cohesive_energy_eV_per_atom": 5.05, "band_gap_eV": 0.0, "states_at_fermi_level_per_eV_per_atom": 0.28, "unenhanced_sommerfeld_coefficient_mJ_per_K2_per_mol_of_atoms": 0.66, "density_g_per_cm3": 8.08, "volume_Å3_per_atom": 19.61, "magnetic_order": "none", "dimensions_of_bonding": 3, "is_polar": false, "nearest_neighbours_Å": {"Rh–As": 2.4, "Ca–Rh": 2.85, "La–Rh": 3.11}, "neighbours": {"Ca": "4 Rh at 2.85 Å, 4 As at 2.91 Å and 4 La at 3.68 Å", "La": "8 Rh (4 at 3.11 and 4 at 3.41 Å), 6 As (4 at 3.19 and 2 at 3.68 Å) and 2 Ca at 3.68 Å [LaAs₆ trigonal prism; 1 more As at 4.13 Å]", "Rh1 and Rh2": "4 As at 2.50 Å, 4 Rh at 2.91 Å and 4 La at 3.41 Å [RhAs₄ tetrahedron]", "Rh3": "3 As (1 at 2.40 and 2 at 2.85 Å), 2 Ca at 2.85 Å and 4 La at 3.11 Å", "As1": "4 Rh at 2.85 Å, 4 Ca at 2.91 Å and 4 La at 3.68 Å", "As2": "5 Rh (1 at 2.40 and 4 at 2.50 Å) and 4 La at 3.19 Å"}, "lowest_mixture_of_other_formulas": [{"formula": "LaRhAs", "space_group": "I4_1md", "share_of_atoms": 0.381, "formation_energy_eV_per_atom": -1.285, "structure_is_from": "the Materials Project"}, {"formula": "LaRh2As", "space_group": "Cmcm", "share_of_atoms": 0.292, "formation_energy_eV_per_atom": -1.006, "structure_is_by_analogy": true}, {"formula": "Ca3Rh2As2", "space_group": "Pbcm", "share_of_atoms": 0.189, "formation_energy_eV_per_atom": -1.043, "structure_is_from": "Alexandria"}, {"formula": "Ca5Rh19As12", "space_group": "P-62m", "share_of_atoms": 0.139, "formation_energy_eV_per_atom": -0.804, "structure_is_by_analogy": true}], "energy_above_that_mixture_meV_per_atom": 71}, "notes_on_the_results": {"notes": ["Through its 4 As, Ca shares edges with 4 Ca, 4 La and 4 Rh, and corners with 4 Ca (Ca–As–Ca 180°), 8 La and 8 Rh. Through its 6 As, La shares faces with 2 La, edges with 2 Ca, 2 La and 9 Rh, and corners with 4 Ca, 8 La (La–As–La 131 to 133°) and 10 Rh. Through their 4 As, Rh1 and Rh2 each share edges with 4 La and 4 Rh, and corners with 8 La and 8 Rh (Rh–As–Rh 111 to 124°). Through its 3 As, Rh3 shares edges with 2 Ca and 5 La, and corners with 4 Ca, 2 La and 10 Rh (Rh–As–Rh 93 to 124°).", "The formation energy is relative to fcc Ca, double hcp La, fcc Rh and black As (not its usual form).", "No lower state came from starting with parallel or opposed spins."]}, "run_times": {"relaxation_and_ground_state": ["The learned potential PET-MAD, first guess at the structure, which DFT may not use (10 atoms): 12 s on 4 vCPUs (Intel Xeon).", "r²SCAN single point, 10 runs (10 atoms): from 14 s (243 k-points, light settings) to 37 s (243 k-points, spin-polarised, light settings) on 4 vCPUs, summing to 4.3 min.", "r²SCAN single point, 3 runs (20 atoms, spin-polarised, light settings): from 20 s (98 k-points) to 38 s (128 k-points) on 16 vCPUs (AMD EPYC), summing to 86 s.", "r²SCAN relaxation (10 atoms, 196 k-points, 7 steps): 40 s on 4 vCPUs (AMD EPYC).", "r²SCAN single point with band energies (10 atoms, 256 k-points, bands at 121 k-points): 14 s on 16 vCPUs (AMD EPYC).", "Together these used 47 vCPU-minutes."]}}